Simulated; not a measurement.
{"formula": "Ba3IrN3", "space_group": "P6_3/m", "property": "Bader charges", "method": {"name": "r²SCAN, with Bader's analysis of the density", "program": "our DFT code", "known_error": "In our tests on over 100 crystals, our DFT code's and VASP's mean charges of an element differed by 0.01 e in the median, and by about 0.3 e at most, in perchlorates, where our DFT code's match a calculation with all the electrons."}, "notes": ["A Bader charge is not an oxidation state: in a salt it's usually smaller, and in an alloy it also counts how the atoms share the space.", "Our own script averages the atoms' charges, and gives any maximum of the density on a bond between two like atoms of a non-metal or metalloid to those atoms.", "Electrons between the atoms, as in an electride, count as an atom's unless the density has a maximum there.", "The values leave out spin–orbit coupling.", "The remaining notes are on the crystal's structure and ground state.", "r²SCAN can give a metal moments that are too large, or that the real one lacks, and can choose the wrong order."], "values": {"mean_charges_e": {"Ba": 1.25, "Ir": 0.51, "N": -1.37}, "mean_basin_volumes_Å3": {"Ba": 28.3, "Ir": 22.0, "N": 16.4}, "electrons_outside_the_atoms_per_formula_unit": 0.13}, "structure": {"cell": {"a": 8.127, "c": 5.585}, "sites": [["Ba", "6h", 0.3634, 0.1007, 0.25], ["Ir", "2c", "1/3", "2/3", 0.25], ["N", "6h", 0.1134, 0.6849, 0.25]], "relaxed_in": "r²SCAN", "starting_structure": "a calculated one from the Materials Project"}, "ground_state": {"method": "r²SCAN", "program": "our DFT code", "energy_above_hull_meV_per_atom": 52, "magnetic_order": "antiferromagnetic"}, "notes_on_the_results": {"notes": ["The density has maxima away from the nuclei, whose 0.13 electrons per formula unit belong to no atom.", "The basins leave out 2% of the cell, where the density is under 0.001 electrons per bohr³ or belongs to no atom."]}, "run_times": {"this_property": ["Our DFT code, r²SCAN single point with Bader charges (14 atoms, 324 k-points, spin-polarised): 55 s on 16 vCPUs (AMD EPYC)."]}}